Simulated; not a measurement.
{"series": "on amorphous Ta₂O₅ with 4.7 OH per nm²: a precursor of Zr binds at O–H and loses NMe₂ as HNMe₂", "what_changes": "the rest of the precursor", "about": "These values are gathered from the members' own records, and the series may have further members that aren't given here. A pair of members is compared in the methods that have both. The methods disagree on it if two put it in opposite orders, each by more than any stated margin, and it's otherwise too close to tell if one is within that margin. Signs are counted likewise. A percentage is null where the mean size is within the margin. Agreement between methods doesn't show that they're right.", "quantities": [{"quantity": "the adsorption energy, in eV", "methods_and_checks": ["Plane-wave PAW DFT on slabs in the DFT code, with no zero-point terms. A learned potential proposed the structures, r²SCAN+rVV10 converged them, and any other method is a single point on those. This sort of step missed our check against measurements. Against 4 measured apparent activation energies, of silanes with silica's OH and of water with Al–CH₃, with zero-point terms added, r²SCAN+rVV10 was off by 0.27 eV on average (31% of their mean size), and too low in 2. On the same structures the error was 0.26 eV (30%) in HSE06-D3(BJ), 0.28 eV (33%) in rev-vdW-DF2, 0.48 eV (56%) in RPBE. Of 5 differences over 0.3 eV between those cases, r²SCAN+rVV10 had the right sign in 3, and was off by 0.45 eV (55%) on average. One reference was measured in supercritical CO₂, and one is our slope through two measured rates. No barrier of a metal precursor, or on a nitride, was checked. As a rough test of energies, one molecule's ligand exchanges in r²SCAN+rVV10 released this share of a whole cycle's measured heat, which includes the film's condensation: 72% for Al₂O₃. RPBE has no dispersion term, so can put a state that dispersion binds, as it does a large adsorbed molecule, far too high. The methods' agreement is therefore also counted without it."], "members": [{"member": "Zr(NMe₂)₄", "note": "Its own record lists a doubt. It lies at whichever site of one amorphous patch its own search chose, so a difference from another member can be that of their sites.", "r²SCAN+rVV10": -1.66, "HSE06-D3(BJ)": -1.71, "rev-vdW-DF2": -1.41, "RPBE": 0.33, "ωB97M-V": -1.61}, {"member": "ZrCp(NMe₂)₃", "note": "It lies at whichever site of one amorphous patch its own search chose, so a difference from another member can be that of their sites.", "r²SCAN+rVV10": -1.52, "HSE06-D3(BJ)": -1.66, "rev-vdW-DF2": -1.31, "RPBE": 0.24, "ωB97M-V": -1.5}], "agreement": {"margin": 0.03, "all methods but RPBE": {"on_each_member's_sign": {"agree": 2, "disagree": 0}, "on_each_pair's_order": {"agree": 1, "disagree": 0}}, "all methods": {"on_each_member's_sign": {"agree": 0, "disagree": 2}, "on_each_pair's_order": {"agree": 0, "disagree": 1}}, "HSE06-D3(BJ) against r²SCAN+rVV10": {"on_each_member's_sign": {"agree": 2, "disagree": 0}, "on_each_pair's_order": {"agree": 1, "disagree": 0}, "mean_difference": -0.095, "mean_absolute_difference_as_percent_of_the_mean_size": 6.0, "mean_absolute_difference_in_changes_between_members_as_percent_of_their_mean_size": 64.3}, "rev-vdW-DF2 against r²SCAN+rVV10": {"on_each_member's_sign": {"agree": 2, "disagree": 0}, "on_each_pair's_order": {"agree": 1, "disagree": 0}, "mean_difference": 0.23, "mean_absolute_difference_as_percent_of_the_mean_size": 14.5, "mean_absolute_difference_in_changes_between_members_as_percent_of_their_mean_size": 28.6}, "ωB97M-V against r²SCAN+rVV10": {"on_each_member's_sign": {"agree": 2, "disagree": 0}, "on_each_pair's_order": {"agree": 1, "disagree": 0}, "mean_difference": 0.035, "mean_absolute_difference_as_percent_of_the_mean_size": 2.2, "mean_absolute_difference_in_changes_between_members_as_percent_of_their_mean_size": 21.4}, "RPBE against r²SCAN+rVV10": {"on_each_member's_sign": {"agree": 0, "disagree": 2}, "on_each_pair's_order": {"agree": 0, "disagree": 1}, "mean_difference": 1.88, "mean_absolute_difference_as_percent_of_the_mean_size": 117.9, "mean_absolute_difference_in_changes_between_members_as_percent_of_their_mean_size": 164.3}}}, {"quantity": "the reaction energy, in eV", "methods_and_checks": ["Plane-wave PAW DFT on slabs in the DFT code, with no zero-point terms. A learned potential proposed the structures, r²SCAN+rVV10 converged them, and any other method is a single point on those. This sort of step missed our check against measurements. Against 4 measured apparent activation energies, of silanes with silica's OH and of water with Al–CH₃, with zero-point terms added, r²SCAN+rVV10 was off by 0.27 eV on average (31% of their mean size), and too low in 2. On the same structures the error was 0.26 eV (30%) in HSE06-D3(BJ), 0.28 eV (33%) in rev-vdW-DF2, 0.48 eV (56%) in RPBE. Of 5 differences over 0.3 eV between those cases, r²SCAN+rVV10 had the right sign in 3, and was off by 0.45 eV (55%) on average. One reference was measured in supercritical CO₂, and one is our slope through two measured rates. No barrier of a metal precursor, or on a nitride, was checked. As a rough test of energies, one molecule's ligand exchanges in r²SCAN+rVV10 released this share of a whole cycle's measured heat, which includes the film's condensation: 72% for Al₂O₃. RPBE has no dispersion term, so can put a state that dispersion binds, as it does a large adsorbed molecule, far too high. The methods' agreement is therefore also counted without it."], "members": [{"member": "Zr(NMe₂)₄", "note": "Its own record lists a doubt. It lies at whichever site of one amorphous patch its own search chose, so a difference from another member can be that of their sites.", "r²SCAN+rVV10": -1.78, "HSE06-D3(BJ)": -1.88, "rev-vdW-DF2": -1.56, "RPBE": -0.58, "ωB97M-V": -1.74}, {"member": "ZrCp(NMe₂)₃", "note": "In RPBE another of its products lies lower. It lies at whichever site of one amorphous patch its own search chose, so a difference from another member can be that of their sites.", "r²SCAN+rVV10": -1.99, "HSE06-D3(BJ)": -2.13, "rev-vdW-DF2": -1.77, "RPBE": -1.02, "ωB97M-V": -2.04}], "agreement": {"margin": 0.03, "all methods but RPBE": {"on_each_member's_sign": {"agree": 2, "disagree": 0}, "on_each_pair's_order": {"agree": 1, "disagree": 0}}, "all methods": {"on_each_member's_sign": {"agree": 2, "disagree": 0}, "on_each_pair's_order": {"agree": 1, "disagree": 0}}, "HSE06-D3(BJ) against r²SCAN+rVV10": {"on_each_member's_sign": {"agree": 2, "disagree": 0}, "on_each_pair's_order": {"agree": 1, "disagree": 0}, "mean_difference": -0.12, "mean_absolute_difference_as_percent_of_the_mean_size": 6.4, "mean_absolute_difference_in_changes_between_members_as_percent_of_their_mean_size": 19.0}, "rev-vdW-DF2 against r²SCAN+rVV10": {"on_each_member's_sign": {"agree": 2, "disagree": 0}, "on_each_pair's_order": {"agree": 1, "disagree": 0}, "mean_difference": 0.22, "mean_absolute_difference_as_percent_of_the_mean_size": 11.7, "mean_absolute_difference_in_changes_between_members_as_percent_of_their_mean_size": 0.0}, "ωB97M-V against r²SCAN+rVV10": {"on_each_member's_sign": {"agree": 2, "disagree": 0}, "on_each_pair's_order": {"agree": 1, "disagree": 0}, "mean_difference": -0.005, "mean_absolute_difference_as_percent_of_the_mean_size": 2.4, "mean_absolute_difference_in_changes_between_members_as_percent_of_their_mean_size": 42.9}, "RPBE against r²SCAN+rVV10": {"on_each_member's_sign": {"agree": 2, "disagree": 0}, "on_each_pair's_order": {"agree": 1, "disagree": 0}, "mean_difference": 1.08, "mean_absolute_difference_as_percent_of_the_mean_size": 57.6, "mean_absolute_difference_in_changes_between_members_as_percent_of_their_mean_size": 109.5}}}]}